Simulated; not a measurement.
{"formula": "MnScInS4", "space_group": "Imma", "property": "altermagnetism and spin splitting", "method": {"name": "r²SCAN", "program": "dft", "known_error": "Its classing of a given order agreed with a second analysis for all 137 antiferromagnets in our tests, so it is as sure as the calculated order and structure."}, "notes": ["The remaining notes are on the crystal's structure and ground state.", "r²SCAN can give a metal moments that are too large, or that the real one lacks, and can choose the wrong order."], "caution": "The crystal's structure or ground state is in some doubt; see the notes after the results.", "structure": {"cell": {"a": 7.502, "b": 7.579, "c": 10.731}, "sites": [["Mn", "4c", 0.25, 0.25, 0.25], ["Sc", "4a", 0, 0, 0], ["In", "4e", 0, 0.25, 0.6342], ["S", "8h", 0, 0.0216, 0.2397], ["S", "8i", 0.2352, 0.25, 0.0067]], "relaxed_in": "r²SCAN", "starting_structure": "a calculated one from the Alexandria database"}, "values": {"is_altermagnet": false, "largest_spin_moment_within_a_sphere_μB": 4.32, "best_other_order_less_best_altermagnet_meV_per_magnetic_atom": -10}, "ground_state": {"method": "r²SCAN", "program": "dft", "energy_above_hull_meV_per_atom": 27, "magnetic_order": "antiferromagnetic"}, "notes_on_the_results": {"notes": ["In the calculated order, spins are opposed in all of the Mn–Mn pairs at 3.75 Å. The real crystal's pattern can be another.", "It isn't an altermagnet, since a translation takes one spin's atoms to the other's, which makes the two spins' bands the same at every k-point. Of the orders that were searched, the best altermagnet lies 10 meV per Mn higher. That compares the best order of each sort on the structure and k-points of the search's rougher runs, and so leaves out what each gains by relaxing.", "The remaining notes are on the crystal's structure and ground state.", "The ground state's bands, in r²SCAN, touch or overlap only slightly, and that functional can close a real gap."]}}